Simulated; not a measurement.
{"formula": "Ba8AuP5", "space_group": "I-4", "property": "Bader charges", "method": {"name": "r²SCAN+rVV10, with Bader's analysis of the density", "program": "our DFT code", "known_error": "In our tests on over 100 crystals, our DFT code's and VASP's mean charges of an element differed by 0.01 e in the median, and by about 0.3 e at most, in perchlorates, where our DFT code's match a calculation with all the electrons."}, "notes": ["A Bader charge is not an oxidation state: in a salt it's usually smaller, and in an alloy it also counts how the atoms share the space.", "Our own script averages the atoms' charges, and gives any maximum of the density on a bond between two like atoms of a non-metal or metalloid to those atoms.", "The values leave out spin–orbit coupling.", "The remaining notes are on the crystal's structure and ground state.", "The gap in r²SCAN+rVV10 is typically 20 to 30% too narrow, by our tests.", "With spin–orbit coupling a gap in r²SCAN+rVV10 is usually too narrow, so it needn't be nearer the real one than the gap without."], "structure": {"cell": {"a": 9.784, "c": 9.695}, "sites": [["Ba", "8g", 0.0666, 0.1879, 0.3138], ["Ba", "8g", 0.0791, 0.3327, 0.9425], ["Au", "2a", 0, 0, 0], ["P", "2c", 0, 0.5, 0.25], ["P", "8g", 0.1307, 0.2548, 0.6254]], "relaxed_in": "r²SCAN+rVV10", "starting_structure": "a calculated one from the Alexandria database"}, "values": {"mean_charges_e": {"Ba": 1.27, "Au": -0.95, "P": -1.85}, "mean_basin_volumes_Å3": {"Ba": 28.3, "Au": 39.7, "P": 39.5}}, "ground_state": {"method": "r²SCAN+rVV10", "program": "our DFT code", "energy_above_hull_meV_per_atom": 0, "magnetic_order": "none"}, "run_times": {"this_property": ["Our DFT code, r²SCAN+rVV10 single point with Bader charges (14 atoms, 96 k-points): 15 s on 16 vCPUs (AMD EPYC)."]}}